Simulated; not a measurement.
{"material": "Mo5Ge3C", "space_group": "P6_3/mcm (193)", "method": "Plane-wave PAW DFT in our DFT code, on a perfect, fully ordered crystal, which may really be disordered, or stable only at another pressure or temperature. The main method, r²SCAN, relaxed it at 0 K within its space group, and searched its primitive cell for a lower electronic or magnetic state. Its Fermi surface is in r²SCAN, PBEsol, LAK (the meta-GGA of Lebeda, Aschebrock and Kümmel), HSE06 and r²SCAN with spin–orbit coupling, all from that structure and any moments, with no further search. Spin–orbit coupling is left out unless it's named. The interpolated bands were cut into sheets at a row of energies, for a thermal mean at 295 K, and Chambers's formula was summed over the electrons' semiclassical orbits on them, without magnetic breakdown. Except in any section on phonons, the scattering isn't calculated. Every state is assumed to have either the same mean free path λ or the same relaxation time, whose size then cancels from the weak-field Hall coefficient. In r²SCAN, PBEsol, LAK and r²SCAN with spin–orbit coupling the sheets are the program's coarser ones, since the run with the usual ones failed. The Hall tensors for assumed scattering in r²SCAN, PBEsol, LAK and r²SCAN with spin–orbit coupling, at 295 K, and any bands' parts of them, come instead from further runs, in which our own code summed the weak-field limit of Chambers's formula over the sheets' triangles, with no orbits. Those sheets were cut at the usual accuracy, though in PBEsol, LAK and r²SCAN with spin–orbit coupling without the program's optional refinement.", "definitions": "The Hall tensor R is that of E = (R B) × J, and is negative for electrons. Its mean is a third of its trace. The Hall density is 1/|eR|, from that mean, and counts the carriers only for a single round pocket. ρλ is the resistivity times an equal path, and its mean is that of the mean conductivity. The Hall mobility is the size of the mean R over the mean resistivity, so in an anisotropic metal it mixes directions. It's left out where the anisotropy is extreme, or puts it above the mobility for every choice of axes. The ballistic conductance is per area of the named plane. x lies along a, y in the plane of a and b, and z at right angles to both.", "tests": "Our tests, as shares of a Hall tensor's largest component (or of 0.5e-10 m³/C, if that is more), for assumed scattering: in the main method, finer meshes and sheets moved about 4,000 metals' tensors at 0 K by a median 0.3%, about one in 100 by over 10%, and the worst by 56%. Our own sum over the triangles stands in for the orbits where the usual sheets failed, where ρλ differs over tenfold between directions, or where the tensors at 0 and 295 K lie very far apart. In PBEsol, VASP with BoltzTraP2 repeated 131 cells of up to 8 atoms within a median 2.5% for equal paths and 5% for equal times, though a tenth were over about 20% off, and the worst 73%. The finer settings moved the mean transverse magnetoresistance at 100 T nm by a median 0.3% of itself and up to 20%, where it's over 0.001%. HSE06's k-mesh is twice as coarse as the others', and neither it nor the phonons' meshes were tested.", "lab_check": "Our Hall coefficients missed their lab check, which was fixed beforehand for equal paths. In 15 nonmagnetic compounds at room temperature, two of them silicides and none an aluminide, the main method's differed from the measured ones by a median 59%, with one sign wrong, and 5 of 14 elements' signs were wrong too. For equal times the compounds' differed by 57%, with no sign wrong. With the phonons' own scattering they differed by 39%, with no sign wrong, in the 14 that gave a value. Most of the measurements are of films or were read off figures, and three doubtful ones were left out. Other studies of three of our worst misses, which we looked for only afterwards, differ from those used by up to tenfold and lie nearer to ours, so these figures may overstate our errors up to twofold.", "series": ["Crystals in P6_3/mcm with 2 C, 6 Ge and 4+6 X in the primitive cell: Hall coefficients"], "doubts": ["Some of these results are doubtful; see the notes after them."], "with_the_phonons'_scattering": "Its phonons weren't calculated, so its stability is unchecked too.", "Hall_coefficient_at_295_K_for_assumed_scattering_1e-10_m3_C": {"r²SCAN": {"equal_mean_free_paths": {"field along a": 1.34, "field along c": -7.94, "mean": -1.75}, "equal_relaxation_times": {"field along a": 0.525, "field along c": -4.74, "mean": -1.23}}, "PBEsol": {"equal_mean_free_paths": {"field along a": 1.51, "field along c": -7.23, "mean": -1.4}, "equal_relaxation_times": {"field along a": 0.492, "field along c": -5.61, "mean": -1.54}}, "LAK": {"equal_mean_free_paths": {"field along a": 1.14, "field along c": -7.15, "mean": -1.62}, "equal_relaxation_times": {"field along a": 0.443, "field along c": -3.87, "mean": -0.994}}, "HSE06": {"equal_mean_free_paths": {"field along a": -0.755, "field along c": -9.63, "mean": -3.71}, "equal_relaxation_times": {"field along a": -0.374, "field along c": -3.44, "mean": -1.4}}, "r²SCAN with spin–orbit coupling": {"equal_mean_free_paths": {"field along a": 1.25, "field along c": -7.87, "mean": -1.79}, "equal_relaxation_times": {"field along a": 0.383, "field along c": -5.0, "mean": -1.41}}}, "its_mean_for_equal_paths": {"sign": "All 5 methods with a value have it negative, though they share that assumption.", "range_across_methods_1e-10_m3_C": 2.31, "as_percent_of_their_mean_size": 110.0}, "from_that_mean": {"r²SCAN": {"sign": "as of electrons", "Hall_density_1e22_per_cm3": 3.56, "Hall_density_per_atom": 0.499, "Hall_mobility_for_each_nm_of_path_cm2_V_s": 1.14}, "PBEsol": {"sign": "as of electrons", "Hall_density_1e22_per_cm3": 4.46, "Hall_density_per_atom": 0.625, "Hall_mobility_for_each_nm_of_path_cm2_V_s": 0.929}, "LAK": {"sign": "as of electrons", "Hall_density_1e22_per_cm3": 3.84, "Hall_density_per_atom": 0.539, "Hall_mobility_for_each_nm_of_path_cm2_V_s": 1.02}, "HSE06": {"sign": "as of electrons", "Hall_density_1e22_per_cm3": 1.68, "Hall_density_per_atom": 0.236, "Hall_mobility_for_each_nm_of_path_cm2_V_s": 2.26}, "r²SCAN with spin–orbit coupling": {"sign": "as of electrons", "Hall_density_1e22_per_cm3": 3.49, "Hall_density_per_atom": 0.489, "Hall_mobility_for_each_nm_of_path_cm2_V_s": 1.14}}, "by_band_in_r²SCAN_for_equal_paths": {"about": "The bands near the Fermi level, upwards in energy, but for those with next to no part. Two that a screw axis sticks together on a face of the zone count as one.", "bands": [{"percent_of_the_conductivity": 0.6, "part_of_the_mean_Hall_coefficient_1e-10_m3_C": 0.236}, {"percent_of_the_conductivity": 4.4, "part_of_the_mean_Hall_coefficient_1e-10_m3_C": 0.992}, {"percent_of_the_conductivity": 46.2, "part_of_the_mean_Hall_coefficient_1e-10_m3_C": 0.338}, {"percent_of_the_conductivity": 43.0, "part_of_the_mean_Hall_coefficient_1e-10_m3_C": -1.7}, {"percent_of_the_conductivity": 5.9, "part_of_the_mean_Hall_coefficient_1e-10_m3_C": -1.61}]}, "magnetoresistance": {"about": "The rise of the resistivity in a field, in % and to no finer than 0.001, for equal paths. It depends only on the field times the path. A mean is over fields and currents along x, y and z. These values have no lab check.", "transverse_mean": {"r²SCAN": {"100 T nm": 2.2, "1000 T nm": 59.0}, "PBEsol": {"100 T nm": 2.3, "1000 T nm": 60.0}, "LAK": {"100 T nm": 2.1, "1000 T nm": 60.0}, "HSE06": {"100 T nm": 1.8, "1000 T nm": 62.0}, "r²SCAN with spin–orbit coupling": {"100 T nm": 2.1, "1000 T nm": 59.0}}, "longitudinal_mean": {"r²SCAN": {"100 T nm": 1.0, "1000 T nm": 18.0}, "PBEsol": {"100 T nm": 1.1, "1000 T nm": 19.0}, "LAK": {"100 T nm": 0.93, "1000 T nm": 18.0}, "HSE06": {"100 T nm": 0.69, "1000 T nm": 16.0}, "r²SCAN with spin–orbit coupling": {"100 T nm": 0.9, "1000 T nm": 18.0}}, "in_r²SCAN_at_100_T_nm": {"field along x": {"current along x": 1.4, "current along y": 3.2, "current along z": 1.4}, "field along y": {"current along x": 3.2, "current along y": 1.4, "current along z": 1.4}, "field along z": {"current along x": 2.1, "current along y": 2.1, "current along z": 0.37}}}, "Fermi_surface": {"r²SCAN": {"rho_lambda_1e-16_ohm_m2": {"along a": 23.7, "along c": 9.1, "mean": 15.4}, "mean_speed_1e5_m_s": 3.19, "ballistic_conductance_1e15_S_m2": {"(0001)": 0.681, "(10-10)": 0.368, "(11-20)": 0.373, "(10-11)": 0.575}}, "PBEsol": {"rho_lambda_1e-16_ohm_m2": {"along a": 21.7, "along c": 9.36, "mean": 15.1}, "mean_speed_1e5_m_s": 2.9, "ballistic_conductance_1e15_S_m2": {"(0001)": 0.671, "(10-10)": 0.392, "(11-20)": 0.395, "(10-11)": 0.577}}, "LAK": {"rho_lambda_1e-16_ohm_m2": {"along a": 26.2, "along c": 8.89, "mean": 15.9}, "mean_speed_1e5_m_s": 3.41, "ballistic_conductance_1e15_S_m2": {"(0001)": 0.685, "(10-10)": 0.34, "(11-20)": 0.346, "(10-11)": 0.57}}, "HSE06": {"rho_lambda_1e-16_ohm_m2": {"along a": 31.2, "along c": 8.47, "mean": 16.5}, "mean_speed_1e5_m_s": 4.42, "ballistic_conductance_1e15_S_m2": {"(0001)": 0.703, "(10-10)": 0.303, "(11-20)": 0.309, "(10-11)": 0.567}}, "r²SCAN with spin–orbit coupling": {"rho_lambda_1e-16_ohm_m2": {"along a": 23.8, "along c": 9.28, "mean": 15.6}, "mean_speed_1e5_m_s": 3.1, "ballistic_conductance_1e15_S_m2": {"(0001)": 0.667, "(10-10)": 0.364, "(11-20)": 0.369, "(10-11)": 0.566}}}, "at_0_K": {"Hall_coefficient_1e-10_m3_C": {"r²SCAN": {"equal_mean_free_paths": {"field along a": 1.44, "field along c": -9.96, "mean": -2.37}, "equal_relaxation_times": {"field along a": 0.875, "field along c": -5.23, "mean": -1.16}}}, "largest_change_of_a_component_with_finer_meshes_and_sheets_in_r²SCAN": {"equal_mean_free_paths": {"1e-10_m3_C": 0.005, "percent_of_the_largest_component": 0.0}, "equal_relaxation_times": {"1e-10_m3_C": 0.003, "percent_of_the_largest_component": 0.1}}}, "copper_calculated_likewise": {"Hall_coefficient_at_295_K_1e-10_m3_C": {"with_the_phonons'_scattering": {"r²SCAN": -0.399, "PBEsol": -0.389, "RPBE": -0.477}, "equal_mean_free_paths": {"r²SCAN": -0.357, "PBEsol": -0.358, "LAK": -0.35, "HSE06": -0.375}, "equal_relaxation_times": {"r²SCAN": -0.452, "PBEsol": -0.453, "LAK": -0.444, "HSE06": -0.472}}, "transverse_magnetoresistance_at_100_T_nm_percent": {"r²SCAN": 0.027, "PBEsol": 0.027, "LAK": 0.027, "HSE06": 0.028}}, "structure_in_r²SCAN": {"conventional_cell": {"lengths_A": [7.4136, 7.4136, 5.3033], "angles_deg": [90.0, 90.0, 120.0]}, "primitive_vectors_A": [[7.4136, 0.0, 0.0], [-3.7068, 6.4204, 0.0], [0.0, 0.0, 5.3033]], "fractional_sites": [["Mo", 0.3333, 0.6667, 0.0], ["Mo", 0.6667, 0.3333, 0.5], ["Mo", 0.6667, 0.3333, 0.0], ["Mo", 0.3333, 0.6667, 0.5], ["Mo", 0.2266, 0.0, 0.25], ["Mo", 0.0, 0.2266, 0.25], ["Mo", 0.7734, 0.7734, 0.25], ["Mo", 0.7734, 0.0, 0.75], ["Mo", 0.0, 0.7734, 0.75], ["Mo", 0.2266, 0.2266, 0.75], ["Ge", 0.5964, 0.0, 0.25], ["Ge", 0.0, 0.5964, 0.25], ["Ge", 0.4036, 0.4036, 0.25], ["Ge", 0.4036, 0.0, 0.75], ["Ge", 0.0, 0.4036, 0.75], ["Ge", 0.5964, 0.5964, 0.75], ["C", 0.0, 0.0, 0.0], ["C", 0.0, 0.0, 0.5]]}, "notes_on_the_results": {"doubts": ["In HSE06 the program warned of a possible lower state, with a gap or unpaired spins, though true metals can get that warning too. None was searched for.", "In r²SCAN its ρλ differs 2.6-fold between directions, so a polycrystal's Hall coefficient can lie far from this mean."]}, "run_times": ["r²SCAN relaxation of the crystal, with a search for lower electronic states, in our DFT code (18 atoms): 354 s on 32 vCPUs (Intel Xeon).", "r²SCAN Fermi sheets at 295 K, with their orbits in a magnetic field, in our DFT code, in which at least one calculation stopped for want of memory: 153 s on 16 vCPUs (Intel Xeon).", "r²SCAN Fermi sheets at 295 K, with their orbits in a magnetic field, in our DFT code (18 atoms): 94 s on 16 vCPUs (AMD EPYC 9755).", "r²SCAN Fermi sheets at 0 K, with their orbits in a magnetic field, in our DFT code, 2 runs (18 atoms): 62 to 95 s each on 16 vCPUs (AMD EPYC 9755).", "PBEsol Fermi sheets at 295 K, with their orbits in a magnetic field, in our DFT code, in which at least one calculation stopped for want of memory: 129 s on 16 vCPUs (Intel Xeon).", "PBEsol Fermi sheets at 295 K, with their orbits in a magnetic field, in our DFT code (18 atoms): 36 s on 16 vCPUs (AMD EPYC).", "LAK Fermi sheets at 295 K, with their orbits in a magnetic field, in our DFT code, in which at least one calculation stopped for want of memory: 288 s on 16 vCPUs (Intel Xeon).", "LAK Fermi sheets at 295 K, with their orbits in a magnetic field, in our DFT code (18 atoms): 57 s on 16 vCPUs (Intel Xeon).", "HSE06 Fermi sheets at 295 K, with their orbits in a magnetic field, in our DFT code (18 atoms): 379 s on 16 vCPUs (AMD EPYC).", "r²SCAN with spin–orbit coupling Fermi sheets at 295 K, with their orbits in a magnetic field, in our DFT code, in which at least one calculation stopped for want of memory: 570 s on 16 vCPUs (Intel Xeon).", "r²SCAN with spin–orbit coupling Fermi sheets at 295 K, with their orbits in a magnetic field, in our DFT code (18 atoms): 204 s on 16 vCPUs (Intel Xeon).", "r²SCAN Fermi sheets at 295 K, for the sum over their triangles, in our DFT code (18 atoms): 369 s on 16 vCPUs (AMD EPYC).", "PBEsol Fermi sheets at 295 K, for the sum over their triangles, in our DFT code (18 atoms): 54 s on 16 vCPUs (AMD EPYC).", "LAK Fermi sheets at 295 K, for the sum over their triangles, in our DFT code (18 atoms): 47 s on 16 vCPUs (AMD EPYC).", "r²SCAN with spin–orbit coupling Fermi sheets at 295 K, for the sum over their triangles, in our DFT code, in which at least one calculation stopped for want of memory: 132 s on 16 vCPUs (AMD EPYC).", "r²SCAN with spin–orbit coupling Fermi sheets at 295 K, for the sum over their triangles, in our DFT code (18 atoms): 107 s on 32 vCPUs (AMD EPYC)."]}